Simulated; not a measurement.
{"formula": "Ba4Ag2In", "space_group": "R-3m", "property": "relaxed structure and formation energy", "method": {"name": "r²SCAN", "program": "dft", "known_error": "On alloys and other crystals with few anions or none in our tests, it missed measured formation enthalpies by 0.05 eV per atom and volumes by 1.5% on average. Its competing phases and elements may have used any of our builds. Put on one zero, their energies agreed within 0.13 meV per atom in nine of ten, but about one magnetic run in fifty ended in another state."}, "notes": ["A learned potential took the relaxation's first steps, and DFT finished it. No distortion of lower symmetry was looked for, except any that an order of spins or orbitals brings, so the crystal may be unstable against one.", "The hull is built from a list of measured and predicted phases of these elements, in the same method. Most of those were relaxed by a learned potential and then loosely by DFT, which in a few left the potential's cell as it was.", "In our tests the cohesive energies of 22 transition metals missed by 0.4 eV per atom on average, and a compound carries its elements' errors in proportion.", "The states at the Fermi level are averaged over about 0.1 eV.", "A label such as Ba1 counts that element's sites, in the structure's order.", "The formation energy is relative to bcc Ba, fcc Ag and tetragonal In.", "Our list of phases has no other structure of this formula, so none was compared."], "caution": "Some of these results are doubtful; see the notes after them.", "structure": {"cell": {"a": 5.881, "c": 28.422}, "sites": [["Ba", "6c", 0, 0, 0.1241], ["Ba", "6c", 0, 0, 0.3751], ["Ag", "6c", 0, 0, 0.2505], ["In", "3a", 0, 0, 0]], "relaxed_in": "r²SCAN", "before_relaxation": {"source": "a calculated one from the Alexandria database", "space_group": "R-3m", "cell": {"a": 5.922, "c": 28.648}, "sites": [["Ba", "6c", 0, 0, 0.1242], ["Ba", "6c", 0, 0, 0.3748], ["Ag", "6c", 0, 0, 0.2498], ["In", "3a", 0, 0, 0]]}}, "values": {"formation_energy_eV_per_atom": -0.288, "energy_above_hull_meV_per_atom": 52, "cohesive_energy_eV_per_atom": 2.61, "band_gap_eV": 0.0, "states_at_fermi_level_per_eV_per_atom": 0.64, "unenhanced_sommerfeld_coefficient_mJ_per_K2_per_mol_of_atoms": 1.52, "density_g_per_cm3": 5.15, "volume_Å3_per_atom": 40.54, "magnetic_order": "ferromagnetic", "kind_of_order_is_decided_in_this_method": false, "net_moment_μB_per_formula_unit": 0.39, "dimensions_of_bonding": 3, "is_polar": false, "nearest_neighbours_Å": {"Ba–In": 3.53, "Ba–Ag": 3.54}, "neighbours": {"Ba1": "1 In at 3.53 Å, 4 Ag at 3.59 Å and 6 Ba (3 at 4.12 and 3 at 4.17 Å)", "Ba2": "4 Ag (1 at 3.54 and 3 at 3.59 Å), 3 In at 3.60 Å and 6 Ba (3 at 4.12 and 3 at 4.14 Å)", "Ag": "8 Ba (1 at 3.54 and 7 at 3.59 Å)", "In": "8 Ba (2 at 3.53 and 6 at 3.60 Å)"}, "lowest_mixture_of_other_formulas": [{"formula": "BaAg", "space_group": "Pnma", "share_of_atoms": 0.571, "formation_energy_eV_per_atom": -0.267, "structure_is_from": "the Materials Project"}, {"formula": "Ba28In11", "space_group": "Imm2", "share_of_atoms": 0.328, "formation_energy_eV_per_atom": -0.395, "structure_is_by_analogy": true}, {"formula": "BaIn", "space_group": "Cmcm", "share_of_atoms": 0.101, "formation_energy_eV_per_atom": -0.579, "structure_is_from": "the Materials Project"}], "energy_above_that_mixture_meV_per_atom": 52}, "notes_on_the_results": {"notes": ["Its moments are too faint for the states to be ranked, so the kind of order isn't decided.", "DFT often gives a metal weak moments that the real one lacks, so this one's may not be real."]}, "run_times": {"relaxation_and_ground_state": ["The learned potential PET-MAD, first guess at the structure, which DFT may not use (7 atoms): 11 s on 4 vCPUs (Intel Xeon).", "r²SCAN single point, 7 runs (7 atoms): from 8 s (108 k-points, light settings) to 17 s (196 k-points, spin-polarised, light settings) on 4 vCPUs, summing to 92 s.", "r²SCAN single point, 3 runs (14 atoms, spin-polarised, light settings): from 15 s (54 k-points) to 38 s (100 k-points) on 16 vCPUs (AMD EPYC), summing to 71 s.", "r²SCAN relaxation, 2 runs (7 atoms, spin-polarised): 26 s (196 k-points, 6 steps) and 31 s (338 k-points, 5 steps) on 16 vCPUs (AMD EPYC).", "r²SCAN single point with band energies (7 atoms, 338 k-points, bands at 98 k-points, spin-polarised): 24 s on 16 vCPUs (AMD EPYC).", "Together these used 47 vCPU-minutes."]}}